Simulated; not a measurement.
{"formula": "AlAsO4", "space_group": "Cmmm", "property": "lattice thermal conductivity", "of": {"temperature_K": 600}, "method": {"name": "the phonons' Boltzmann equation with three-phonon, four-phonon and isotope scattering, and wave-like tunnelling between branches, on forces from r²SCAN", "program": "The DFT code, phono3py 4.13 and FourPhonon 1.3, with our own scripts for the force constants", "known_error": "In our test of r²SCAN near 300 K on 44 crystals that are bonded in three dimensions, it lay typically 13% above single crystals' measured values and 50% above polycrystals', and one in ten was off by a factor of 2."}, "notes": ["The conductivity is a mean over directions, for the perfect lattice as it is at 0 K, whether or not that survives to this temperature.", "The force constants were fitted to the forces in 156 randomly displaced supercells, with Born charges found by perturbation theory with r²SCAN.", "The strongest bonds set the cubic forces' share, which says little of a loosely held atom.", "The carriers' medians are weighted by the heat that each mode carries, and that of the free path needn't be the product of the other two. These medians follow whichever modes still carry the heat, so more scattering can raise them.", "The carriers' speed along a direction is only its part that way, and the figures that name no direction are of the mean.", "Branches are counted from the lowest at each wavevector.", "The phonons' mesh has 2,142 wavevectors, and a listed mode's share of the heat is that of all its equivalent wavevectors together. The modes nearest Γ also stand for the longer waves that the mesh misses, so their shares, and those of the lowest frequencies, depend on the mesh.", "Tunnelling between branches is in the conductivity, and is left out of the shares of the heat and of the medians.", "The crystal is taken as perfectly ordered, and any mixing of its elements on one kind of site, as in a solid solution, would usually lower the conductivity, and greatly if their masses differ widely.", "An element's sites are numbered in the order in which the structure lists them.", "Wavevectors q are in the reciprocal axes of the conventional cell.", "The remaining notes are on the crystal's structure and ground state.", "The gap in r²SCAN is typically 20 to 30% too narrow, by our tests."], "caution": "The crystal's structure or ground state is in some doubt; see the notes after the results.", "structure": {"cell": {"a": 5.993, "b": 6.339, "c": 2.827}, "sites": [["Al", "2a", 0, 0, 0], ["As", "2c", 0.5, 0, 0.5], ["O", "4h", 0.2003, 0, 0.5], ["O", "4i", 0, 0.3099, 0]], "relaxed_in": "r²SCAN", "starting_structure": "a calculated one from the Alexandria database"}, "values": {"conductivity_W_per_m_K": 21, "conductivity_by_axis_W_per_m_K": {"a": 22, "b": 11, "c": 28}, "isotopically_pure_conductivity_W_per_m_K": 21, "conductivity_in_100_nm_grains_W_per_m_K": 14, "conductivity_by_axis_within_one_100_nm_grain_W_per_m_K": {"a": 14, "b": 7.4, "c": 22}, "frequency_below_which_heat_is_carried_in_100_nm_grains_cm-1": {"50%": 206, "90%": 482}, "percent_of_heat_by_the_lowest_three_branches_in_100_nm_grains": 62, "lattice_thermal_diffusivity_mm2_per_s": 5.1, "isochoric_heat_capacity_MJ_per_m3_K": 4.08, "heat_carriers": {"median_free_path_nm": 21, "median_speed_km_per_s": 4.9, "median_lifetime_ps": 3.7, "percent_of_heat_capacity_that_carries_half_the_heat": 1.6}, "heat_carriers_along_the_best_direction": {"median_speed_km_per_s": 4.3, "median_lifetime_ps": 2.7, "percent_of_heat_capacity_that_carries_half_the_heat": 2.0}, "heat_carriers_along_the_worst_direction": {"median_speed_km_per_s": 3.4, "median_lifetime_ps": 4.2, "percent_of_heat_capacity_that_carries_half_the_heat": 0.54}, "frequency_below_which_heat_is_carried_cm-1": {"50%": 155, "90%": 442}, "percent_of_heat_by_frequency_cm-1": {"0 to 100": 32, "100 to 200": 30, "200 to 300": 16, "300 to 400": 8, "400 to 500": 8, "500 to 600": 3, "over 600": 3}, "percent_of_heat_by_branch": {"1": 27, "2": 23, "3": 23, "4": 6, "5": 3, "6": 2, "7 to 18": 16}, "modes_that_carry_the_most_heat": [{"branch": 1, "at": "q = (1/9, 0, 0)", "equivalent_wavevectors": 2, "frequency_cm-1": 24, "speed_km_per_s": 4.0, "lifetime_ps": 370, "percent_of_heat": 3.2}, {"branch": 1, "at": "q = (0, 1/7, 0)", "equivalent_wavevectors": 2, "frequency_cm-1": 30, "speed_km_per_s": 3.9, "lifetime_ps": 240, "percent_of_heat": 2.7}, {"branch": 3, "at": "q = (0, 0, 1/17)", "equivalent_wavevectors": 2, "frequency_cm-1": 74, "speed_km_per_s": 10, "lifetime_ps": 30, "percent_of_heat": 2.2}, {"branch": 3, "at": "q = (1/9, 0, 0)", "equivalent_wavevectors": 2, "frequency_cm-1": 70, "speed_km_per_s": 11, "lifetime_ps": 26, "percent_of_heat": 1.8}, {"branch": 3, "at": "q = (1/9, 1/7, 1/17)", "equivalent_wavevectors": 8, "frequency_cm-1": 110, "speed_km_per_s": 9.4, "lifetime_ps": 9.5, "percent_of_heat": 1.7}, {"branch": 3, "at": "q = (1/9, 1/7, 0)", "equivalent_wavevectors": 4, "frequency_cm-1": 79, "speed_km_per_s": 9.1, "lifetime_ps": 16, "percent_of_heat": 1.5}, {"branch": 1, "at": "q = (1/9, 0, 1/17)", "equivalent_wavevectors": 4, "frequency_cm-1": 44, "speed_km_per_s": 4.9, "lifetime_ps": 52, "percent_of_heat": 1.3}, {"branch": 2, "at": "q = (1/9, 0, 0)", "equivalent_wavevectors": 2, "frequency_cm-1": 39, "speed_km_per_s": 6.2, "lifetime_ps": 62, "percent_of_heat": 1.3}], "heat_capacity_weighted_anharmonic_linewidth_percent_of_frequency": 1.9, "cubic_forces_at_classical_thermal_displacements_percent_of_harmonic": 14, "four_phonon_percent_of_heat_carrying_phonons_scattering": 7, "tunnelling_percent_of_conductivity": 3}, "ground_state": {"method": "r²SCAN", "program": "dft", "energy_above_hull_meV_per_atom": 11, "magnetic_order": "none"}, "notes_on_the_results": {"notes": ["The conductivity would be 8% higher without four-phonon scattering, and 1% higher in the relaxation-time approximation.", "Our own correction for the longest sound waves, which phono3py's mesh samples poorly, gives 10% of the conductivity.", "The grains' walls are taken to scatter every phonon. The conductivity in grains includes 0.63 W/(m K) of tunnelling, which was calculated again with the walls' scattering added to the modes' widths. The values by axis within one grain include tunnelling.", "Tunnelling isn't calculated again for the mean values without four-phonon scattering and with one isotope of each element, but is held at 0.63 W/(m K).", "By the fitted force constants, the lowest optical mode at Γ is 181 cm⁻¹, with 100% of its kinetic energy on O (55% on O1 and 45% on O2); and the lowest mode of the waves that double the cell, at the zone-boundary point q = (1, 0, 0), is 147 cm⁻¹, moving the atoms mostly along a, with 57% of its kinetic energy on As, 26% on O (16% on O1 and 11% on O2) and 16% on Al. A mode can be low because its atoms are heavy, so these shares needn't show which atom is held most loosely.", "A separate calculation of its harmonic spectrum, by frozen waves, found no imaginary mode at its own wavevectors.", "The remaining notes are on the crystal's structure and ground state.", "The crystal lies 11 meV per atom above another structure of this formula, a measured one (COD 9008401) in space group P3_221."]}, "run_times": {"this_property": ["Drawing of randomly displaced supercells: 1 s on 4 vCPUs (Intel Xeon).", "r²SCAN single point, 160 runs: from 5 s (18 atoms, 20 k-points) to 22 s (30 atoms, 12 k-points) on 4 vCPUs (Intel Xeon), summing to 25 min.", "r²SCAN DFPT permittivity and Born charges with their ground state (6 atoms, 252 k-points, further k-points of its own for the field's response): 25 s on 4 vCPUs (Intel Xeon).", "phono3py and FourPhonon, phonon Boltzmann transport with three-phonon scattering and randomly sampled four-phonon processes, after a fit of force constants to given forces (6 atoms, 2,142 three-phonon q-points): 3.6 min on 16 vCPUs (Intel Xeon).", "Together these used 2.6 vCPU-hours."]}}